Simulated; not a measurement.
{"what": "Modifying a surface, as before an etch: added S, on bare Rh(100)", "coverage": "16 S atoms in the cell, which is 13.9 per nm², or 1 for each (1×1) cell of the unreconstructed face", "series": "The coverage changes, through 1, 4, 8, 12 and 16 in the cell.", "method": "Plane-wave PAW DFT in our DFT code, with a smooth cutoff centred on 570 eV, a Γ-centred 3×3 mesh, a dipole correction, and Gaussian smearing of 0.2 eV, extrapolated to zero. Slabs and gases were relaxed in r²SCAN+rVV10. RPBE and rev-vdW-DF2 are single points on the r²SCAN+rVV10 structures and lattice, and of those only rev-vdW-DF2 has dispersion. The cell keeps the untreated lattice, so a modified layer can be strained. Energies have no zero-point, thermal or spin–orbit terms, and none is a barrier. Each slab's energy had a search for lower electronic states, spin-polarised ones included. Each gas is the lowest of a few shapes, in each functional's own lowest spin, which needn't be the measured ground state.", "starting_surface": "Rh₈₀, over 114.8 Å². The slab was cut from the bulk crystal, with 5 atomic layers. The lowest 2 are held at the bulk's places.", "search": "Basin hopping with short anneals, on the learned potentials PET-MAD-XS and PET-MAD-S (1.6), which have no spin, tried 36,607 structures, with the added atoms on the surface, in its bonds and beneath it. From the lowest, 200 more were tried on another learned potential. The lowest structures on like materials, at a lower coverage (repeated at other sites) and with other added elements were also tried here, first on a learned potential. The surface's own atoms could move, but none was added or lost. A structure didn't count if a molecule had come off, if two like added atoms had bonded, if one lay among the held atoms, or if it stood over 6 Å above the starting top. DFT calculated 20 of them and relaxed 4, with PET-MAD-S choosing the optimiser's steps. DFT ranked them without spin, apart from the few that had a search for lower states, and then tried 19 of the others again with spin. The lowest in this cell needn't be the real surface's form, nor one that it can reach.", "known_errors": "This kind's check against measurements passed for structures, and missed for energies and levels. In r²SCAN+rVV10, 25 bond lengths of adatoms on metals, Si and Ge were off by a mean 1.3% (0.03 Å), and the commonest site was right in all 30 layers, though for I on Ni(100) the lowest structure was a rebuilt one, and not the measured overlayer. It overbound H, O, Cl and I on metals by a mean 12% of the bond to the free atom (0.41 eV in 14 cases, against a mark of 8%), and by 28% in the four with a halogen. On those 14, rev-vdW-DF2 erred by 12% and RPBE by 5%. They take the lowest calculated coverage, which can be below the measured one. In r²SCAN+rVV10, eight changes of a work function, ionisation energy or electron affinity were off by a mean 38% (0.51 eV, against a mark of 25%), and 11 of 12 measured signs were right. The largest error was 87% (2.6 eV), for O on diamond, where the search found a rebuilt layer that the real surface needn't have. Against nine measured enthalpies of reactions among main-group gases, the bare electronic energies were off by a mean 2% (0.16 eV) in r²SCAN+rVV10, 8% in RPBE, 5% in rev-vdW-DF2 and 2% in HSE06. Against four of tungsten's fluorides, which also lack spin–orbit coupling, r²SCAN+rVV10 overbound by a mean 7% (0.9 eV). Removal energies haven't been checked against measurements, and aren't etch rates. They can jump by several eV between coverages, with how well the hole heals. Of about 1,600 whose remaining atoms another calculation also reached, a fifth were over 10% lower with the rest in its lowest known form. RPBE's removal energies can be far below the others'. In one test each on Si, TiN and HfO₂, relaxing the slabs in RPBE at its own volume raised them by 1, 5 and 19% (up to 0.65 eV), which closed under a fifth of that difference. A second search, twice as hard and from another seed, ended over 0.05 eV a cell above or below the first in 3 of 78 plain overlayers, and in 33 of 76 rebuilt layers. Those 33 differed by a median 3% of the mean reaction energy (0.04 eV), and four by over 10%. On the same structures and one k-point, VASP differed from our DFT code by a mean 0.7% in both 173 reaction energies (0.01 eV) and 100 removal energies (0.03 eV). Lower structures can still have been missed. A rebuilt layer's shift of levels depends on the structure that its search ended in, which all the methods share. In 76 such layers a second search moved it by a mean 22% (0.24 eV) in r²SCAN+rVV10, and by up to 2 eV, with a change of sign. It moved 78 plain overlayers' shifts by a mean 4%, and seven of those by 0.05 to 0.5 eV.", "doubts": ["Some of these results are doubtful; see the notes after them."], "lowest_structure_in_r²SCAN+rVV10": "Back bonds broken in the cell: 64. Added atoms that lie beneath a neighbour: 8. Atoms other than H, N, O, S and halogens that lie over 1.2 Å from the starting places that they best match: 16 Rh (up to 1.9 Å; 8 lifted by over 1.5 Å, and at most 1.6). With so many moved, another matching of the atoms could give far fewer broken and new bonds. New bonds among the surface's own atoms: 16 Rh–Rh.", "reaction_energies_eV (negative is downhill)": [{"reaction": "1/2 S₂(g) → S(surface)", "mean_from_the_starting_surface": {"r²SCAN+rVV10": -2.48, "RPBE": -1.75, "rev-vdW-DF2": -2.26}, "methods_on_its_sign": "they agree", "mean_from_12_to_16_in_the_cell": {"r²SCAN+rVV10": -1.34, "RPBE": -0.76, "rev-vdW-DF2": -1.11}}, {"reaction": "S(g) → S(surface)", "mean_from_the_starting_surface": {"r²SCAN+rVV10": -4.9, "RPBE": -4.09, "rev-vdW-DF2": -4.72}, "methods_on_its_sign": "they agree"}, {"reaction": "H₂S(g) → S(surface) + H₂(g)", "mean_from_the_starting_surface": {"r²SCAN+rVV10": -1.66, "RPBE": -0.98, "rev-vdW-DF2": -1.49}, "methods_on_its_sign": "they agree"}], "taking_off_an_atom": {"about": "The energy to take one atom of the surface into the gas, alone or with ligands from within 5 Å. PET-MAD-S ranked up to 12 unlike atoms that have enough within that reach, mostly with only their own and the nearest others, and DFT relaxed what the easiest of those left behind. That had no further search, so each value is an upper bound on its reaction's energy in this cell. A lone atom was taken from a modified site. Bonds and moves are net changes, since a like atom can drop into the hole. Only these products were tried.", "from_this_surface": [{"leaves_as": "Rh(g)", "its_unpaired_electrons_in_r²SCAN+rVV10": 3, "energy_eV": {"r²SCAN+rVV10": 6.29, "RPBE": 5.2, "rev-vdW-DF2": 6.53}, "methods_on_the_sign": "they agree", "bonds_cut": {"Rh–Rh": 6, "Rh–S": 4}, "atoms_tried": 2, "largest_move_of_the_rest_Å": 0.15, "doubts": ["Some of these results are doubtful; see the notes after them."], "notes_on_the_results": {"doubts": ["It's magnetic in r²SCAN+rVV10 (10.5 μB over all atoms) but hardly or not at all in RPBE, so that may be r²SCAN's known excess of magnetism."]}}], "from_the_starting_surface": [{"leaves_as": "Rh(g)", "its_unpaired_electrons_in_r²SCAN+rVV10": 3, "energy_eV": {"r²SCAN+rVV10": 6.48, "RPBE": 5.55, "rev-vdW-DF2": 6.83}, "methods_on_the_sign": "they agree", "bonds_cut": {"Rh–Rh": 8}, "atoms_tried": 1, "largest_move_of_the_rest_Å": 0.04, "doubts": ["Some of these results are doubtful; see the notes after them."], "notes_on_the_results": {"doubts": ["In r²SCAN+rVV10 the program warned of: unconfirmed nonmagnetic state."]}}]}, "the_modified_layer": {"about": "All in r²SCAN+rVV10, as means over each group. For the surface's own atoms, two numbers are the values before and after the modification. Bonds are judged by distance. A back bond joins two of the starting surface's atoms, other than H and terminal groups, and counts as broken once it's 25% longer or another atom has gone into it. ICOHP (more negative for a stronger covalent bond, and not a bond energy) and the bond order ICOBI come from our DFT code's own, still provisional projection, and compare only between bonds of the same elements. Bader's charges are left out where their basins are in doubt. Löwdin's depend on the projection, and show only trends.", "added_atoms": [{"atoms": "8 S, bonded to 4 Rh", "height_over_those_Å": 1.13, "Bader_charge_e": -0.31, "Löwdin_charge_e": -0.08, "S–Rh": {"length_Å": 2.291, "range_Å": [2.25, 2.33], "ICOHP_eV": -2.98, "ICOBI": 0.47}}, {"atoms": "8 S, bonded to 7 Rh, with at least one of those over 0.6 Å above it", "height_over_those_Å": 0.06, "Bader_charge_e": -0.38, "Löwdin_charge_e": 0.06, "S–Rh": {"length_Å": 2.364, "range_Å": [2.26, 2.48], "ICOHP_eV": -2.25, "ICOBI": 0.31}}], "lowest_and_highest_added_atom_over_the_starting_top_Å": [-0.43, 2.48], "mean_distance_to_the_nearest_like_added_atom_Å": {"S": 3.58}, "the_surface's_atoms": [{"atoms": "16 Rh, bonded to 2 S of the added atoms", "rise_Å": 0.02, "Bader_charge_e": [0.05, 0.1], "change_of_Löwdin_charge_e": -0.01, "back_bonds_an_atom": {"before": 12.0, "kept": 8.5, "broken": 3.5}, "kept_back_bonds": {"to": "Rh", "length_Å": [2.681, 2.711], "ICOHP_eV": [-1.18, -1.1], "ICOBI": [0.202, 0.206]}}, {"atoms": "8 lifted Rh, bonded to 3 S of the added atoms", "rise_Å": 1.62, "Bader_charge_e": [-0.04, 0.22], "change_of_Löwdin_charge_e": 0.13, "back_bonds_an_atom": {"before": 8.0, "kept": 3.0, "broken": 5.0, "new": {"Rh": 2.0}}, "kept_back_bonds": {"to": "Rh", "length_Å": [2.679, 2.825], "ICOHP_eV": [-1.44, -0.8], "ICOBI": [0.283, 0.206]}}, {"atoms": "8 Rh, bonded to 4 S of the added atoms", "rise_Å": 1.07, "Bader_charge_e": [-0.04, 0.26], "change_of_Löwdin_charge_e": 0.19, "back_bonds_an_atom": {"before": 8.0, "kept": 4.0, "broken": 4.0, "new": {"Rh": 2.0}}, "kept_back_bonds": {"to": "Rh", "length_Å": [2.664, 2.838], "ICOHP_eV": [-1.38, -0.75], "ICOBI": [0.275, 0.191]}}], "broken_back_bonds_in_the_cell": 64, "the_cell's_net_and_summed_absolute_moments_μB": {"after": [7.62, 10.6], "note": "9.0 of that last sum lies on the held atoms at the slab's back, and not in the modified layer."}}, "levels_eV": {"work_function_before_and_after": {"r²SCAN+rVV10": [5.2, 5.18], "RPBE": [4.92, 4.91], "rev-vdW-DF2": [5.38, 5.24]}, "its_change": {"r²SCAN+rVV10": -0.02, "RPBE": -0.01, "rev-vdW-DF2": -0.14}}, "other_structures": {"others_that_r²SCAN+rVV10_relaxed_to_within_0.01_to_0.2_eV_a_cell": 0}, "structure": {"about": "Relaxed in r²SCAN+rVV10, in Cartesian Å, and without its 32 deepest atoms.", "cell": [[10.714, 0.0, 0.0], [0.0, 10.714, 0.0], [0.0, 0.0, 27.0]], "added": ["S 1.92 9.22 11.99", "S 4.60 1.49 11.99", "S 7.28 9.22 11.99", "S 9.96 1.49 11.99", "S 1.92 3.86 11.99", "S 4.60 6.85 11.99", "S 9.96 6.85 11.99", "S 7.28 3.86 11.99", "S 6.68 1.31 9.08", "S 1.33 1.31 9.08", "S 1.33 6.67 9.08", "S 6.68 6.67 9.08", "S 4.01 9.40 9.08", "S 9.36 9.40 9.08", "S 9.36 4.04 9.08", "S 4.01 4.04 9.08"], "others": ["Rh 3.72 10.32 11.13", "Rh 9.08 4.96 11.13", "Rh 1.04 5.75 11.13", "Rh 3.72 4.96 11.13", "Rh 6.40 5.75 11.13", "Rh 6.40 0.39 11.13", "Rh 9.08 10.32 11.13", "Rh 1.04 0.39 11.13", "Rh 5.67 8.37 10.58", "Rh 0.32 8.37 10.58", "Rh 0.32 3.01 10.58", "Rh 8.35 2.34 10.58", "Rh 5.67 3.01 10.58", "Rh 3.00 7.70 10.58", "Rh 8.35 7.70 10.58", "Rh 3.00 2.34 10.58", "Rh 10.71 2.66 7.74", "Rh 5.35 8.02 7.74", "Rh 10.71 8.02 7.74", "Rh 8.03 8.05 7.74", "Rh 2.68 8.05 7.74", "Rh 5.35 2.66 7.74", "Rh 8.03 2.69 7.74", "Rh 2.68 2.69 7.74", "Rh 0.01 5.34 7.69", "Rh 0.01 10.70 7.69", "Rh 8.05 5.37 7.69", "Rh 8.05 0.01 7.69", "Rh 2.69 5.37 7.69", "Rh 5.37 10.70 7.69", "Rh 5.37 5.34 7.69", "Rh 2.69 0.01 7.69", "Rh 4.02 4.01 5.76", "Rh 6.69 6.70 5.76", "Rh 1.34 6.70 5.76", "Rh 6.69 1.34 5.76", "Rh 9.37 9.37 5.76", "Rh 1.34 1.34 5.76", "Rh 9.37 4.01 5.76", "Rh 4.02 9.37 5.76", "Rh 1.34 4.01 5.76", "Rh 4.02 6.70 5.76", "Rh 6.70 4.01 5.76", "Rh 9.38 6.70 5.76", "Rh 4.02 1.34 5.76", "Rh 6.70 9.37 5.76", "Rh 9.38 1.34 5.76", "Rh 1.34 9.37 5.76"]}, "notes_on_the_results": {"doubts": ["It's magnetic in r²SCAN+rVV10 (10.6 μB over all atoms) but hardly or not at all in RPBE, so that may be r²SCAN's known excess of magnetism.", "Of the starting surface: In r²SCAN+rVV10 the program warned of: unconfirmed nonmagnetic state."]}, "run_times": ["r²SCAN+rVV10 relaxation of the starting surface in our DFT code, with other functionals' single points (80 atoms): 3,024 s on 16 vCPUs (AMD EPYC).", "r²SCAN+rVV10 relaxations of a gas in our DFT code, with other functionals' single points, 5 runs (1 to 3 atoms): 29 to 671 s each on 8 vCPUs (AMD EPYC).", "relaxations with the treatment undone, on the learned potential PET-MAD-S (1.6): 25 s on 32 vCPUs (Intel Xeon 6975P-C).", "r²SCAN+rVV10 relaxations of the surfaces that products leave behind, in our DFT code, with other functionals' single points, 2 runs (79 to 95 atoms): 1,570 to 3,877 s each on 32 vCPUs (AMD EPYC, Intel Xeon).", "basin hopping on the learned potentials PET-MAD-XS and PET-MAD-S (1.6), 2 runs (96 atoms): 3,429 to 3,857 s each on 16 vCPUs (AMD EPYC).", "random changes to structures, with no calculation: 6 s on 4 vCPUs (AMD EPYC).", "relaxations with a learned potential, and not DFT, 4 runs (96 atoms): 1 to 31 s each on one shared H100.", "r²SCAN+rVV10 relaxations of a coverage's candidates in our DFT code, with other functionals' single points, 2 runs (96 atoms): 5,811 to 8,075 s each on 32 vCPUs (AMD EPYC, Intel Xeon)."]}